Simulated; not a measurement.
{"formula": "BaSr4Te5", "space_group": "I4/mmm", "property": "Seebeck coefficient against doping and temperature", "of": {"carriers": "holes"}, "method": {"name": "Boltzmann equation at a constant relaxation time, on r²SCAN's bands with spin–orbit coupling and without rVV10", "program": "The DFT code and BoltzTraP2 26.3.1", "known_error": "In our only tests with gaps over 1 eV in r²SCAN, on three oxides and TiCoSb, whose gaps reach 2.2 eV, it fell short of all 14 measured coefficients, typically by a third. Our checks add no k-points between the lines that a note describes, so a value can occasionally be off by several times what they show, above all where many bands cross near an edge, as in a supercell."}, "notes": ["Each mass is that of one parabolic band with as many holes and the same conductivity or Seebeck coefficient.", "The values without an axis are for grains of all orientations side by side.", "While one sign of carrier conducts, the coefficient depends on how the relaxation time changes with energy, and not on its length. The second set of values has scattering in proportion to the density of states, which in doped crystals missed measurements by more, nearly always falling short, and sometimes had the wrong sign.", "The highest power factor is sought among the dopings of 10¹⁷ to 10²¹ per cm³ that give the coefficient the carriers' own sign, and leave the Fermi level within 0.5 eV of the gap.", "Doping only moves the Fermi level in the static crystal's bands, which is crude at 10²¹ per cm³. Phonon drag and polarons are left out, and whether the crystal can be so doped or so heated isn't calculated.", "The remaining notes are on the crystal's structure and ground state.", "The gap in r²SCAN+rVV10 is typically 20 to 30% too narrow, by our tests.", "With spin–orbit coupling a gap in r²SCAN+rVV10 is usually too narrow, so it needn't be nearer the real one than the gap without."], "values": {"net_doping_per_cm3": [1e+18, 1e+19, 1e+20, 1e+21], "seebeck_coefficient_microvolt_per_K": {"300 K": [469, 275, 108, 28], "600 K": [562, 365, 180, 58], "900 K": [620, 423, 232, 89]}, "seebeck_coefficient_with_scattering_by_density_of_states_microvolt_per_K": {"300 K": [413, 222, 68, 4], "600 K": [504, 307, 126, 11], "900 K": [556, 358, 169, 24]}, "seebeck_coefficient_by_axis_microvolt_per_K": {"a": {"300 K": [467, 273, 108, 30], "600 K": [564, 367, 183, 62], "900 K": [624, 427, 237, 93]}, "c": {"300 K": [473, 278, 107, 22], "600 K": [559, 362, 174, null], "900 K": [612, 414, 222, 76]}}, "conductivity_over_relaxation_time_1e18_per_ohm_m_s": {"300 K": [0.05, 0.5, 4.7, 31], "600 K": [0.045, 0.45, 4.3, 30], "900 K": [0.041, 0.4, 3.9, 29]}, "conductivity_over_relaxation_time_by_axis_1e18_per_ohm_m_s": {"a": {"300 K": [0.052, 0.51, 4.8, 34], "600 K": [0.047, 0.46, 4.4, 33], "900 K": [0.042, 0.42, 4.0, 31]}, "c": {"300 K": [0.047, 0.48, 4.5, 26], "600 K": [0.043, 0.43, 4.0, 25], "900 K": [0.037, 0.37, 3.5, 23]}}, "undoped_seebeck_coefficient_microvolt_per_K": {"900 K": -276}, "undoped_seebeck_coefficient_with_scattering_by_density_of_states_microvolt_per_K": {"900 K": -402}, "undoped_seebeck_coefficient_by_axis_microvolt_per_K": {"a": {"900 K": -360}, "c": {"900 K": null}}, "undoped_conductivity_over_relaxation_time_1e18_per_ohm_m_s": {"900 K": 0.00014}, "undoped_conductivity_over_relaxation_time_by_axis_1e18_per_ohm_m_s": {"a": {"900 K": 0.00016}, "c": {"900 K": 9.4e-05}}, "undoped_carriers_of_each_sign_per_cm3": {"900 K": 1300000000000000.0}, "fermi_level_below_the_valence_band_top_eV": {"300 K": [-0.07, -0.01, 0.09, 0.35], "600 K": [-0.21, -0.09, 0.06, 0.33], "900 K": [-0.37, -0.19, 0.01, 0.31]}, "conductivity_mass_in_electron_masses": {"300 K": [0.56, 0.56, 0.6, 0.9], "600 K": [0.62, 0.62, 0.66, 0.93], "900 K": [0.7, 0.7, 0.73, 0.99]}, "seebeck_mass_in_electron_masses": {"300 K": [0.83, 0.83, 0.85, 0.93], "600 K": [0.85, 0.85, 0.87, 0.99], "900 K": [0.89, 0.89, 0.91, 1.0]}, "highest_power_factor_over_relaxation_time_1e10_W_per_m_K2_s": {"300 K": 5.6, "600 K": 14, "900 K": 25}, "doping_at_that_power_factor_per_cm3": {"300 K": 7e+19, "600 K": 2e+20, "900 K": 3e+20}, "seebeck_coefficient_at_that_power_factor_microvolt_per_K": {"300 K": 133, "600 K": 143, "900 K": 145}, "gap_of_these_bands_eV": 1.74}, "structure": {"cell": {"a": 4.773, "c": 33.679}, "sites": [["Ba", "2a", 0, 0, 0], ["Sr", "4e", 0, 0, 0.201], ["Sr", "4e", 0, 0, 0.3986], ["Te", "2b", 0, 0, 0.5], ["Te", "4e", 0, 0, 0.1026], ["Te", "4e", 0, 0, 0.2997]], "relaxed_in": "r²SCAN+rVV10", "starting_structure": "a calculated one from the Alexandria database"}, "ground_state": {"method": "r²SCAN+rVV10", "program": "dft", "energy_above_hull_meV_per_atom": 13, "magnetic_order": "none"}, "notes_on_the_results": {"notes": ["The bands have a gap of 1.74 eV, against a gap of 2.01 eV without spin–orbit coupling.", "The sums count the calculated bands' states within 1.2 eV of the band edges, with BoltzTraP2's limit on the Fermi function's argument (fd._FD_XMAX) set to 60. For the second set, our script finds the mean squared velocity at each energy in bins of 0.005 meV, on up to eight randomly shifted k-meshes.", "BoltzTraP2 interpolated the bands from 401 k-points that symmetry leaves distinct, and misses further points near the edges by about 1 meV. The crystal's lattice planes lie up to 16.8 Å apart, so each k-point near a band edge was put on a line of 16 across the zone, at right angles to those planes. As a check, the sums were repeated with lines of half as many, and with a Fourier series that is smoother from one line to the next, each time with other random shifts. That changes the given tables of Seebeck coefficients and conductivities by 5% or less, with a coefficient's size taken as at least 86 μV/K and at most 500. Any that it changes by over 5%, or doesn't give, is null, as is an axis's coefficient wherever its conductivity is. So is any mass or power factor that rests on one, or itself changes by over 10%, or whose best doping isn't settled.", "The undoped values hang on the gap, and the coefficient above all on the assumption that electrons and holes have the same relaxation time. At 900 K they hold only for a perfect crystal, since a real one's defects can outnumber so few carriers. At 300 and 600 K so few carriers cross the gap that they aren't given."]}, "run_times": {"this_property": ["r²SCAN single point, 2 runs (10 atoms): 7 s (25 k-points) and 12 s (128 k-points) on 4 vCPUs (AMD EPYC).", "r²SCAN single point with band energies, 2 runs (10 atoms, 25 k-points): 10 s (bands at 6 k-points) and 15 s (bands at 31 k-points) on 4 vCPUs (AMD EPYC).", "r²SCAN+SOC single point with band energies, 4 runs (10 atoms, 25 k-points): from 11 s (bands at 21 k-points) to 45 s (bands at 60 k-points) on 16 vCPUs, summing to 2.0 min.", "r²SCAN+SOC single point with band energies, 2 runs (10 atoms, 25 k-points): 1.7 min (bands at 142 k-points) and 2.6 min (bands at 143 k-points) on 16 vCPUs (Intel Xeon).", "BoltzTraP2, band interpolation and Boltzmann transport, 3 runs (10 atoms, 15 bands): from 18 s (401 irreducible k-points) to 21 s (229 irreducible k-points) on 4 vCPUs (AMD EPYC), summing to 60 s.", "Together these used 1.8 vCPU-hours."]}}